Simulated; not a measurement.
{"formula": "AgAlSiO4", "space_group": "I-4", "property": "spin–orbit splittings at the band edges", "method": {"name": "r²SCAN with spin–orbit coupling", "program": "dft", "known_error": "In our tests on 11 semiconductors with no atom heavier than tellurium, r²SCAN's split-off energies were typically 5% under the measured ones (in Carrier and Wei, arXiv:cond-mat/0403409), while its gaps are usually too narrow, and its spin splittings have had only one test against measurement (Sakano et al., arXiv:1205.3005)."}, "notes": ["The bands, and so the gap, were made self-consistent with spin–orbit coupling, with no atom moved.", "Coordinates of k are in the reciprocal axes of the conventional cell.", "The remaining notes are on the crystal's structure and ground state.", "r²SCAN puts Cu's and Ag's filled d levels too high, so such a compound's gap is typically 0.8 to 1.5 eV too narrow, and can close."], "structure": {"cell": {"a": 4.991, "c": 7.614}, "sites": [["Ag", "2a", 0, 0, 0], ["Al", "2b", 0, 0, 0.5], ["Si", "2c", 0, 0.5, 0.25], ["O", "8g", 0.1246, 0.2633, 0.3716]], "relaxed_in": "r²SCAN", "starting_structure": "a calculated one from the Alexandria database"}, "values": {"r²SCAN_gap_without_the_coupling_eV": 2.74, "r²SCAN_gap_with_the_coupling_eV": 2.67, "valence_top_at": "near k = (0.08, 0.67, 0)", "conduction_bottom_at": "Γ", "valence_spin_splitting_meV": 55, "conduction_spin_splitting_meV": 0, "conduction_spin_splitting_coefficient_α_eV_Å": "under 0.05"}, "ground_state": {"method": "r²SCAN", "program": "dft", "energy_above_hull_meV_per_atom": 30, "magnetic_order": "none"}, "notes_on_the_results": {"notes": ["Without the coupling, neither edge is a threefold level that lies clear of the other bands, so no split-off energy is given.", "Spins at the valence edge: the band's two branches lie 55 meV apart. The edge is a valley away from the k-points at which time reversal makes them meet, so it has no linear coefficient. Of such points the band comes nearest to the edge at the zone-boundary point k = (0.5, 0, 0.5), 45 meV lower, near which its branches part by 2αk, with α of 0.11 eV Å along [0 1 −2], 0.06 roughly along [1 −3 −1], and next to nothing at right angles to both.", "Spins at the conduction edge: the band's two branches lie within 1 meV of each other. Near Γ they have no splitting that is linear in k, or one with a coefficient under 0.05 eV Å. The fit gives about 0.007, which is too small to be resolved here."]}, "run_times": {"this_property": ["r²SCAN+SOC single point with band energies (7 atoms, 5×5×5 k-mesh, with a search for the band edges over many further k-points): 14 s on 16 vCPUs (AMD EPYC)."]}}